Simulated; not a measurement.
{"formula": "ScNiAl2", "space_group": "Cmcm", "property": "surface energy and work function", "of": {"face": "(0 2 1)", "termination": "Sc, with Al at 0.53 Å beneath it as cut"}, "method": {"name": "r²SCAN on a slab", "program": "dft", "known_error": "In our r²SCAN tests, work functions were 0.2 eV too low on average and up to 0.7 (37 faces of 16 crystals), and five elements' mean surface energies within 21% of measurement; compounds' are untested."}, "notes": ["The slab has no spin, so any moment that Ni would take up at the face is left out.", "The surface stress is rough: in our test on one face of a metal, it went from 0.8 to 1.9 N/m with the mesh and the thickness.", "The cut breaks 24.5 Sc–Al (2.93 to 3.02 Å), 12.3 Sc–Ni (2.91 Å), 9.2 Al–Al (2.86 to 2.90 Å), 6.1 Ni–Al (2.41 Å) and 3.1 Sc–Sc (3.56 Å) bonds per nm², for the two new faces together.", "The slab is bare and stoichiometric. A learned potential (PET-OMat) chose its cut and starting positions, from which r²SCAN relaxed it. A reconstruction may have been missed, and no other thickness was tried."], "structure": {"cell": {"a": 3.99, "b": 9.498, "c": 6.656}, "sites": [["Sc", "4c", 0, 0.0662, 0.25], ["Ni", "4c", 0, 0.7897, 0.25], ["Al", "8f", 0, 0.3518, 0.0513]], "relaxed_in": "r²SCAN", "starting_structure": "a calculated one from the Materials Project", "slab": {"atoms": 24, "thickness_A": 11.6, "surface_cell": {"a": 3.99, "b": 8.42, "gamma": 76.3}}}, "values": {"surface_energy_J_per_m2": 1.83, "work_function_eV": 3.9, "tensile_surface_stress_averaged_over_directions_N_per_m": 1.2, "outer_atoms_move_out_from_slab_middle_A": {"Sc": -0.15}}, "ground_state": {"method": "r²SCAN", "program": "dft", "energy_above_hull_meV_per_atom": 0, "magnetic_order": "none"}, "run_times": {"this_property": ["The learned potential PET-OMat, first guess at the structure, which DFT may not use (8 atoms): 9 s on 4 vCPUs (Intel Xeon).", "The learned potential PET-OMat, screening and relaxations of candidate slabs, 3 runs (at most 112 atoms): from 25 s (1 face) to 2.4 min (13 faces) on 16 vCPUs, summing to 3.3 min.", "r²SCAN relaxation in a fixed cell, 3 runs (cell with vacuum, 4 steps): from 23 s (24 atoms, 60 k-points) to 25 s (16 atoms, 100 k-points) on 16 vCPUs (AMD EPYC), summing to 72 s.", "r²SCAN single point, 6 runs: from 10 s (8 atoms, 1,764 k-points) to 32 s (8 atoms, 1,666 k-points) on 16 vCPUs (AMD EPYC), summing to 2.0 min.", "Together these used 1.8 vCPU-hours.", "These runs were for 3 cuts of its faces together."]}}